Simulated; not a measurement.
{"formula": "Cs2Ag2SrBr6", "space_group": "C2/m", "property": "Bader charges", "method": {"name": "r²SCAN+rVV10, with Bader's analysis of the density", "program": "our DFT code", "known_error": "In our tests on over 100 crystals, our DFT code's and VASP's mean charges of an element differed by 0.01 e in the median, and by about 0.3 e at most, in perchlorates, where our DFT code's match a calculation with all the electrons."}, "notes": ["A Bader charge is not an oxidation state: in a salt it's usually smaller, and in an alloy it also counts how the atoms share the space.", "Our own script averages the atoms' charges, and gives any maximum of the density on a bond between two like atoms of a non-metal or metalloid to those atoms.", "The remaining notes are on the crystal's structure and ground state.", "r²SCAN+rVV10 puts Cu's and Ag's filled d levels too high, so such a compound's gap is typically 1 to 2 eV too narrow, and can close."], "structure": {"cell": {"a": 14.897, "b": 7.906, "c": 7.883, "beta": 119.3}, "sites": [["Cs", "4i", 0.243, 0, 0.7044], ["Ag", "4i", 0.4258, 0, 0.302], ["Sr", "2a", 0, 0, 0], ["Br", "4i", 0.2294, 0, 0.1523], ["Br", "8j", 0.0513, 0.2559, 0.315]], "relaxed_in": "r²SCAN+rVV10", "starting_structure": "a calculated one from the Alexandria database"}, "values": {"mean_charges_e": {"Cs": 0.86, "Ag": 0.46, "Sr": 1.58, "Br": -0.7}, "mean_basin_volumes_Å3": {"Cs": 41.7, "Ag": 23.9, "Sr": 19.2, "Br": 41.9}}, "ground_state": {"method": "r²SCAN+rVV10", "program": "our DFT code", "energy_above_hull_meV_per_atom": 65, "magnetic_order": "none"}, "run_times": {"this_property": ["Our DFT code, r²SCAN+rVV10 single point with Bader charges (11 atoms, 120 k-points): 15 s on 16 vCPUs (Intel Xeon)."]}}